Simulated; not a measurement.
{"material": "amorphous Hf₅₇Al₄₃ oxynitride with 50% N", "nominal_atomic_percent": {"Al": 17.71, "Hf": 23.48, "N": 29.41, "O": 29.41}, "how_its_cells_were_made": "The learned potential PET-MAD-S 1.6 cooled 6 melts of about 102 atoms (starting temperature 4000 to 4500 K) at 88 to 99 K/ps, with its pressure corrected to DFT's, to 45% of their starting temperature, and then to 300 K in a few ps. VASP, in r²SCAN+rVV10 without spin, then relaxed each glass's atoms and volume at 0 K. Springs kept the hot anions from pairing. So fast a quench leaves more disorder than a real glass has, and the composition may really crystallise or unmix.", "cell": "Number 6 of 6. One cell's values scatter about the glass's.", "atoms_in_the_cell": {"Al": 18, "Hf": 24, "N": 30, "O": 30}, "structure": {"method": "A learned potential's quench, last relaxed in r²SCAN+rVV10 by our DFT code.", "cubic_cell_side_angstrom": 10.733, "positions_angstrom": {"Al": [[6.8, 8.52, 6.51], [6.85, 4.16, 7.11], [6.46, 6.49, 8.67], [9.15, 7.36, 7.84], [10.6, 9.7, 3.64], [4.15, 7.94, 9.07], [10.6, 1.27, 2.55], [8.92, 4.57, 4.5], [0.46, 5.24, 6.65], [9.34, 10.44, 8.31], [5.65, 0.56, 1.36], [2.24, 7.96, 1.05], [9.48, 1.97, 10.58], [6.3, 9.82, 3.7], [4.44, 9.97, 6.96], [9.09, 10.05, 5.6], [7.96, 1.48, 3.68], [6.7, 1.03, 6.75]], "Hf": [[0.95, 6.92, 9.21], [9.32, 2.6, 7.1], [3.64, 2.04, 0.15], [4.24, 8.06, 4.3], [6.18, 10.02, 9.59], [1.2, 4.4, 1.29], [1.18, 6.76, 3.7], [4.33, 4.83, 2.76], [3.86, 5.1, 10.23], [0.95, 10.46, 10.29], [8.0, 7.6, 3.47], [4.9, 1.58, 4.1], [1.43, 3.65, 4.46], [7.53, 4.44, 1.99], [9.1, 4.73, 9.9], [1.22, 8.7, 6.82], [3.8, 6.1, 6.48], [9.77, 7.24, 0.95], [3.02, 10.3, 2.56], [1.18, 3.31, 9.02], [6.44, 2.91, 9.59], [5.92, 7.61, 1.03], [1.56, 0.9, 5.92], [3.71, 2.94, 7.02]], "N": [[5.58, 5.48, 1.18], [4.03, 1.25, 2.05], [3.21, 3.87, 1.06], [7.6, 9.14, 4.93], [2.24, 5.0, 3.25], [6.65, 0.63, 2.79], [10.7, 3.37, 10.66], [7.76, 5.68, 3.66], [9.19, 5.35, 1.18], [0.21, 9.8, 5.44], [5.54, 1.21, 10.39], [1.81, 5.17, 9.83], [4.48, 10.19, 4.15], [9.42, 0.41, 3.68], [2.92, 2.15, 4.96], [2.29, 4.59, 6.61], [7.17, 2.43, 7.8], [7.16, 4.85, 8.88], [10.15, 7.99, 3.07], [5.93, 8.07, 3.09], [4.91, 8.15, 6.34], [2.69, 8.16, 2.84], [0.12, 6.94, 7.25], [10.68, 5.15, 4.84], [9.54, 6.8, 9.59], [10.34, 4.17, 8.0], [6.08, 7.93, 9.67], [0.41, 9.77, 8.47], [4.18, 3.34, 9.17], [7.97, 3.02, 0.21]], "O": [[8.12, 10.39, 9.59], [5.16, 4.37, 6.55], [2.73, 10.07, 6.46], [1.93, 1.47, 10.11], [5.45, 9.62, 0.83], [10.3, 0.71, 0.83], [4.44, 5.99, 4.5], [8.26, 4.06, 6.06], [7.45, 6.97, 7.24], [2.55, 9.8, 0.64], [0.03, 2.29, 5.68], [8.7, 0.61, 6.75], [4.23, 9.7, 8.74], [5.5, 3.38, 3.26], [4.65, 6.2, 8.46], [2.01, 1.93, 7.58], [0.74, 8.33, 0.04], [6.82, 1.58, 5.09], [2.29, 7.31, 5.39], [7.9, 7.86, 1.38], [6.36, 10.1, 7.37], [3.54, 7.3, 10.72], [9.9, 1.49, 8.87], [8.84, 9.0, 7.26], [8.51, 3.15, 3.35], [4.82, 1.15, 6.64], [0.64, 2.85, 2.7], [1.17, 0.08, 3.01], [1.05, 6.46, 1.5], [2.59, 7.61, 8.15]]}}, "density": {"method": "The volume that VASP's r²SCAN+rVV10 gave after the learned potential's quench.", "known_error": "It was 4% from the measured density (root mean square) in 45 oxide glasses and dense films.", "g_per_cm3": 7.61}, "thermal_conductivity": {"method": "Calculated by the harmonic theory of Allen and Feldman, in r²SCAN+rVV10 without spin, by our plane-wave PAW DFT code. That relaxed the cell's atoms again at its volume, to 0.003 eV/Å, and found its force constants by perturbation theory, at 500 eV and Γ. They were interpolated to 4×4×4 wavevectors, with the long-ranged forces of the Born charges. A mode's diffusivity sums its couplings to the others by the heat flux, and we gave that sum's delta function a Gaussian's standard deviation of 1.3 meV, which is four spacings of the lower half of the modes. The modes have Bose–Einstein statistics, and the structure is frozen at every temperature. Anharmonicity, the long free paths of sound waves, any electrons' heat and a film's interfaces are left out.", "known_error": "It usually reads low, and it failed its check on films. For about 55 bulk oxide glasses at room temperature, it gave a median 0.8 of the measured value, and 0.65 to 1.1 for eight in ten. About a quarter of those were measured as diffusivities, which we multiplied by our own heat capacities. For 19 oxide and nitride films the median was 0.8 too, but that range was 0.5 to 1.6, and it predicted the changes between one laboratory's films no better than assuming none. In–Zn and In–Ga–Zn oxides read 0.45 to 0.75, and no oxide of Hf or Zr could be checked. Other temperatures are nearly unchecked, and the cold values can be much lower still, as Si₃N₄'s was at 100 K.", "at_300_k_w_per_m_k": 0.781, "along_x_y_and_z_at_300_k_w_per_m_k": [0.739, 0.804, 0.799], "by_temperature_w_per_m_k": {"100 K": 0.331, "150 K": 0.481, "200 K": 0.608, "250 K": 0.707, "300 K": 0.781, "400 K": 0.877, "500 K": 0.932, "600 K": 0.966}}, "dielectric_response": {"method": "Perturbation theory in r²SCAN+rVV10 by our DFT code, on a shifted 2×2×2 mesh, with the ions' part from the harmonic modes at Γ. One soft mode can dominate that part in a cell.", "known_error": "These weren't themselves checked against measurements. In 356 oxide cells both constants were a median 2% above those of a method in VASP, whose static constant erred by about 25% against measured oxides. That one was 1.6 to 1.8 times too high for five of nine films with much La or Zr, and only 0.4 to 0.6 of the four highest measured constants, those of Nb₂O₅, SrTa₂O₆, LaLuO₃ and a bismuth borate.", "electronic_dielectric_constant": 5.09, "static_dielectric_constant": 19.2, "mean_born_charges_e": {"Al": 2.9, "Hf": 4.66, "N": -3.02, "O": -2.46}}, "run_times": ["r²SCAN+rVV10 relaxation, perturbation theory with a field and Allen–Feldman sums in our DFT code (102 atoms): 743 s on 16 vCPUs (AMD EPYC)."]}